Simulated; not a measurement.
{"material": "amorphous Al₈₀Hf₂₀ oxynitride with 50% N", "family": "amorphous high-κ oxides", "design": {"base": "Al", "second": "Hf", "second_percent": 20, "third": null, "third_percent": 0, "fourth": null, "fourth_percent": 0, "nitrogen": 50}, "nominal_atomic_percent": {"Al": 35.09, "Hf": 8.77, "N": 28.07, "O": 28.07}, "method": "One cell of this glass, which learned potentials quenched from the melt and DFT then relaxed. One cell's values scatter about the glass's. Springs kept the hot anions from pairing. So fast a quench leaves more disorder than a real glass has, and the composition may really crystallise or unmix. VASP then calculated the cells in r²SCAN+rVV10 at one k-point, without spin. A cell counts as relaxed if no force is over 0.15 eV/Å. A learned potential proposes how the ions follow a strain or a field, and directions in which it slides are pinned. That can leave one cell's modulus a fifth too high. The moduli are Voigt's averages, an upper bound. Neighbours are counted within 1.32 times the cation's usual distance to its three nearest anions, and their means are over the cations. The mean bond length averages each kind of bond's median. The formation energy is from the elements' crystals and molecules, whose runs had their own cutoff and k-meshes, with no correction. The electrons' responses are plain r²SCAN's. The spectrum is of independent electrons on a finer mesh, with the empty bands raised by HSE06's shift. Tauc's line is fitted where α is 30,000 to 200,000 per cm, and no gap is given where it ends well below the cells' lowest transitions. The index is at 633 nm, from ε∞ in a finite field, with that spectrum's dispersion.", "check_against_measurements": {"summary": "Against measurements on dense films and bulk glasses of oxides and oxynitrides, this method's mean error, and its root-mean-square error in a change, were: density 1% low and 5% (45 cases); Young's modulus 18% low and 21% (29 cases); index 1% high and 3% (34 cases); dielectric constant κ 3% low and 37% (76 cases); Tauc gap 13% low and 23% (31 cases, and 1 with no value). Over amorphous materials of all sorts, they were 1% high and 2% for 50 bond lengths, and 1% high and 13% for 53 coordination numbers. No formation energy or thermal conductivity was compared.", "properties": {"density": {"bar": "met", "least_change_taken_as_resolved": "12%"}, "Young's modulus": {"bar": "missed, with an error in a change of 21% (23% among films), against a bar of 11% and 64% for predicting no change", "least_change_taken_as_resolved": "26%"}, "refractive index": {"bar": "missed, with an error in a change of 4.1% among films, against a bar of 3.5% and 19% for predicting no change", "least_change_taken_as_resolved": "7%"}, "dielectric constant κ": {"bar": "missed, with an error in a change of 37% (45% among films), against a bar of 15% and 90% for predicting no change", "least_change_taken_as_resolved": "57%"}, "Tauc gap": {"bar": "missed, with an error in a change of 23%, against a bar of 9% and 39% for predicting no change", "least_change_taken_as_resolved": "26%"}, "mean bond length": {"bar": "missed, with an error in a change of 2.7% among films, against a bar of 2% and 22% for predicting no change", "least_change_taken_as_resolved": "4%"}, "mean coordination number": {"bar": "missed, with an error in a change of 13% (15% among films), against a bar of 10% and 69% for predicting no change", "least_change_taken_as_resolved": "17%"}}}, "atoms_in_the_cell": {"Al": 35, "Hf": 8, "N": 27, "O": 28}, "density_g_per_cm3": 4.593, "youngs_modulus_gpa": 178.908, "mean_coordination": 4.465, "mean_bond_length_angstrom": 1.916, "formation_energy_ev_per_atom": -2.307, "static_dielectric_constant": 11.562, "refractive_index": 1.995, "tauc_gap_ev": 3.937, "bulk_modulus_gpa": 136.488, "shear_modulus_gpa": 69.802, "electronic_dielectric_constant": 3.841, "hse06_gap_between_levels_at_gamma_ev": 3.528, "failures": [], "structure_from_the_learned_potential": {"cubic_cell_side_angstrom": 10.533, "positions_angstrom": {"Al": [[3.585, 8.078, 9.669], [4.102, 4.991, 3.016], [3.649, 0.341, 0.343], [1.045, 6.092, 9.674], [8.353, 10.112, 7.96], [5.541, 7.835, 8.021], [2.991, 3.337, 0.658], [5.482, 5.717, 0.447], [5.008, 5.583, 5.859], [1.216, 9.447, 4.565], [1.785, 5.584, 4.962], [1.477, 1.411, 2.492], [5.098, 1.715, 2.119], [7.362, 3.319, 0.033], [4.751, 2.306, 4.703], [8.042, 4.909, 5.695], [7.785, 2.144, 5.395], [7.776, 7.693, 6.126], [3.739, 7.817, 2.042], [9.184, 8.698, 2.165], [1.736, 1.302, 9.226], [9.842, 6.878, 3.966], [6.245, 3.271, 7.512], [6.292, 10.389, 4.664], [10.216, 3.819, 3.65], [0.995, 4.424, 7.73], [1.314, 5.766, 2.002], [8.925, 5.574, 1.25], [1.589, 8.761, 0.609], [10.388, 3.221, 0.675], [10.02, 0.034, 0.367], [8.452, 1.093, 2.322], [3.618, 10.111, 3.931], [4.075, 5.14, 8.856], [3.346, 7.73, 5.369]], "Hf": [[8.855, 2.323, 8.295], [3.734, 0.083, 7.124], [7.053, 0.341, 10.301], [6.578, 7.171, 3.408], [9.074, 10.098, 5.157], [7.104, 3.836, 2.892], [10.442, 7.307, 6.881], [1.311, 2.057, 5.943]], "N": [[9.113, 8.85, 6.906], [5.059, 3.409, 3.123], [7.142, 2.239, 1.585], [7.866, 0.832, 4.067], [10.296, 1.491, 1.631], [3.455, 9.058, 0.681], [8.52, 6.933, 2.514], [8.502, 1.025, 6.708], [7.146, 4.977, 0.856], [6.096, 2.703, 5.795], [6.547, 5.658, 4.736], [0.191, 5.45, 0.584], [9.101, 0.542, 9.374], [4.822, 6.717, 9.49], [4.979, 0.705, 3.679], [9.122, 6.42, 5.635], [2.866, 9.572, 5.535], [3.572, 5.669, 4.643], [6.782, 2.358, 9.086], [4.959, 6.431, 2.059], [1.5, 7.299, 5.67], [3.148, 1.736, 1.541], [7.169, 8.71, 4.674], [8.618, 3.587, 4.53], [0.515, 5.49, 3.62], [10.147, 8.733, 3.849], [8.229, 10.069, 1.351]], "O": [[4.371, 4.236, 10.388], [0.284, 2.846, 7.748], [0.012, 5.824, 8.243], [5.477, 10.422, 6.251], [1.012, 2.603, 3.845], [6.846, 9.547, 8.807], [4.153, 9.02, 8.316], [1.457, 2.874, 10.247], [10.408, 8.81, 0.9], [2.01, 7.379, 1.91], [1.408, 4.244, 6.057], [4.948, 4.569, 7.433], [7.918, 4.018, 7.24], [1.806, 7.667, 9.636], [9.096, 3.397, 10.06], [0.382, 0.39, 5.208], [9.345, 3.983, 2.085], [2.01, 10.325, 3.139], [6.947, 7.029, 7.45], [2.303, 5.06, 8.771], [1.275, 10.499, 10.322], [5.339, 0.524, 0.757], [4.566, 7.191, 6.543], [1.733, 0.831, 7.516], [3.504, 1.027, 9.23], [2.674, 4.614, 1.899], [3.279, 1.941, 5.694], [4.18, 8.405, 3.659]]}}, "structure_relaxed_by_dft": {"cubic_cell_side_angstrom": 10.496, "positions_angstrom": {"Al": [[3.515, 8.049, 9.561], [4.056, 5.006, 3.032], [3.552, 0.419, 0.21], [1.036, 6.019, 9.685], [8.334, 10.085, 7.934], [5.602, 7.876, 8.058], [2.962, 3.389, 0.649], [5.476, 5.693, 0.447], [5.002, 5.567, 5.846], [1.235, 9.479, 4.352], [1.722, 5.486, 5.068], [1.5, 1.448, 2.431], [5.06, 1.745, 2.066], [7.338, 3.31, 0.051], [4.742, 2.293, 4.678], [7.975, 4.892, 5.686], [7.765, 2.127, 5.378], [7.751, 7.67, 6.132], [3.829, 7.84, 1.912], [9.147, 8.664, 2.164], [1.589, 1.361, 9.016], [9.741, 6.846, 3.99], [6.222, 3.247, 7.499], [6.277, 10.351, 4.603], [10.181, 3.815, 3.655], [1.035, 4.312, 7.788], [1.325, 5.824, 2.071], [8.884, 5.589, 1.257], [1.593, 8.764, 0.601], [10.357, 3.252, 0.716], [9.993, 0.068, 0.372], [8.405, 1.116, 2.329], [3.708, 9.996, 3.787], [4.092, 5.156, 8.822], [3.179, 7.556, 5.661]], "Hf": [[8.832, 2.334, 8.285], [3.679, 0.06, 7.025], [7.015, 0.337, 10.281], [6.472, 7.239, 3.411], [9.056, 10.03, 5.143], [7.058, 3.894, 2.896], [10.299, 7.164, 7.053], [1.294, 1.969, 5.892]], "N": [[9.097, 8.822, 6.907], [5.022, 3.429, 3.125], [7.074, 2.242, 1.595], [7.848, 0.822, 4.066], [10.245, 1.505, 1.637], [3.438, 9.073, 0.568], [8.442, 6.925, 2.526], [8.539, 1.037, 6.684], [7.137, 4.976, 0.839], [6.079, 2.693, 5.787], [6.503, 5.657, 4.702], [0.188, 5.479, 0.668], [9.047, 0.54, 9.353], [4.818, 6.736, 9.478], [4.975, 0.756, 3.64], [9.067, 6.382, 5.657], [2.858, 9.34, 5.311], [3.509, 5.711, 4.677], [6.781, 2.343, 9.06], [4.933, 6.363, 2.043], [1.495, 6.999, 6.106], [3.148, 1.78, 1.485], [7.211, 8.704, 4.695], [8.575, 3.583, 4.521], [0.505, 5.504, 3.678], [10.159, 8.657, 3.826], [8.178, 10.038, 1.366]], "O": [[4.376, 4.241, 10.349], [0.486, 2.638, 7.921], [10.431, 5.596, 8.339], [5.431, 10.366, 6.177], [1.046, 2.623, 3.805], [6.786, 9.482, 8.764], [4.094, 8.99, 8.221], [1.426, 2.951, 10.259], [10.384, 8.831, 0.909], [2.073, 7.423, 1.952], [1.304, 4.088, 6.083], [4.942, 4.55, 7.41], [7.912, 3.993, 7.233], [1.741, 7.624, 9.6], [9.073, 3.376, 10.049], [0.389, 0.401, 5.011], [9.285, 3.997, 2.105], [2.079, 10.305, 2.99], [6.977, 6.999, 7.485], [2.328, 5.053, 8.756], [1.276, 0.042, 10.237], [5.259, 0.579, 0.648], [4.608, 7.149, 6.596], [1.648, 0.586, 7.348], [3.398, 1.121, 9.034], [2.645, 4.641, 1.913], [3.261, 1.862, 5.671], [4.646, 8.562, 3.301]]}}, "run_times": ["melt and quench on the learned potential PET-MAD-S 1.6 (with VASP's single points, to correct its pressure), 6 runs (98 to 105 atoms): 2,846 to 7,466 s each on 4 vCPUs (AMD EPYC, Intel Xeon).", "r²SCAN+rVV10 relaxation in VASP, 6 runs (98 to 105 atoms): 203 to 911 s each on 16 vCPUs (AMD EPYC, Intel Xeon).", "r²SCAN response to a field in VASP, 4 runs (98 atoms): 597 to 900 s each on 16 vCPUs (AMD EPYC, Intel Xeon).", "r²SCAN+rVV10 force constants in VASP, 4 runs (98 atoms): 490 to 710 s each on 16 vCPUs (AMD EPYC, Intel Xeon).", "r²SCAN+rVV10 elastic constants in VASP, 6 runs (98 to 105 atoms): 619 to 802 s each on 16 vCPUs (AMD EPYC, Intel Xeon).", "HSE06 levels in VASP, 4 runs (98 atoms): 81 to 151 s each on 16 vCPUs (AMD EPYC, Intel Xeon).", "r²SCAN optical spectrum in VASP, 4 runs (98 atoms): 552 to 841 s each on 16 vCPUs (AMD EPYC, Intel Xeon)."]}